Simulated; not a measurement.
{"formula": "LaScNi2Si2", "space_group": "P-3m1", "property": "Bader charges", "method": {"name": "r²SCAN, with Bader's analysis of the density", "program": "our DFT code", "known_error": "In our tests on over 100 crystals, our DFT code's and VASP's mean charges of an element differed by 0.01 e in the median, and by about 0.3 e at most, in perchlorates, where our DFT code's match a calculation with all the electrons."}, "notes": ["A Bader charge is not an oxidation state: in a salt it's usually smaller, and in an alloy it also counts how the atoms share the space.", "Our own script averages the atoms' charges, and gives any maximum of the density on a bond between two like atoms of a non-metal or metalloid to those atoms.", "Electrons between the atoms, as in an electride, count as an atom's unless the density has a maximum there."], "structure": {"cell": {"a": 4.14, "c": 7.088}, "sites": [["La", "1a", 0, 0, 0], ["Sc", "1b", 0, 0, 0.5], ["Ni", "2d", "1/3", "2/3", 0.3271], ["Si", "2d", "1/3", "2/3", 0.7001]], "relaxed_in": "r²SCAN", "starting_structure": "a calculated one from the Alexandria database"}, "values": {"mean_charges_e": {"La": 1.53, "Sc": 1.55, "Ni": -0.75, "Si": -0.79}, "mean_basin_volumes_Å3": {"La": 22.6, "Sc": 9.8, "Ni": 16.3, "Si": 20.1}}, "ground_state": {"method": "r²SCAN", "program": "our DFT code", "energy_above_hull_meV_per_atom": 0, "magnetic_order": "none"}, "run_times": {"this_property": ["Our DFT code, r²SCAN single point with Bader charges (6 atoms, 1,029 k-points): 22 s on 4 vCPUs (AMD EPYC)."]}}